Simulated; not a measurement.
{"formula": "C14H14ClNO5", "space_group": "P2_1", "property": "band gap", "method": {"name": "HSE06, without phonons or spin–orbit coupling, but for the values that name the coupling", "program": "dft", "known_error": ""}, "notes": ["Coordinates of k are in the reciprocal axes of the conventional cell."], "values": {"band_gap_eV": 3.06, "gap_type": "direct", "valence_top_at": "Γ", "conduction_bottom_at": "Γ", "least_direct_gap_eV": 3.06, "band_gap_with_spin_orbit_eV": 3.06}, "structure": {"cell": {"a": 9.899, "b": 6.946, "c": 10.802, "beta": 115.74}, "sites": [["C", "2a", 0.0275, 0, 0.2162], ["C", "2a", 0.0204, 0.5779, 0.5908], ["C", "2a", 0.0456, 0.4901, 0.0588], ["C", "2a", 0.104, 0.976, 0.0353], ["C", "2a", 0.1231, 0.5067, 0.8769], ["C", "2a", 0.1407, 0.9827, 0.1745], ["C", "2a", 0.159, 0.5046, 0.0167], ["C", "2a", 0.1717, 0.6516, 0.6919], ["C", "2a", 0.2376, 0.5241, 0.821], ["C", "2a", 0.2797, 0.6731, 0.6266], ["C", "2a", 0.2785, 0.3286, 0.7799], ["C", "2a", 0.3262, 0.4782, 0.594], ["C", "2a", 0.3959, 0.3446, 0.7191], ["C", "2a", 0.4288, 0.1506, 0.6736], ["H", "2a", 0.1489, 0.7937, 0.7231], ["H", "2a", 0.1912, 0.9592, 0.0014], ["H", "2a", 0.1798, 0.2544, 0.7043], ["H", "2a", 0.2282, 0.76, 0.5336], ["H", "2a", 0.2569, 0.974, 0.2495], ["H", "2a", 0.229, 0.4052, 0.5152], ["H", "2a", 0.2748, 0.517, 0.0915], ["H", "2a", 0.3384, 0.5935, 0.8975], ["H", "2a", 0.3263, 0.0841, 0.5985], ["H", "2a", 0.3779, 0.752, 0.6989], ["H", "2a", 0.4088, 0.4951, 0.5527], ["H", "2a", 0.4819, 0.0532, 0.7606], ["H", "2a", 0.4744, 0.035, 0.1415], ["H", "2a", 0.5063, 0.1731, 0.6275], ["O", "2a", 0.0266, 0.081, 0.5327], ["O", "2a", 0.0719, 0.0064, 0.3569], ["O", "2a", 0.3156, 0.0218, 0.8743], ["O", "2a", 0.4144, 0.2591, 0.0144], ["O", "2a", 0.465, 0.9131, 0.1811], ["N", "2a", 0.3392, 0.1934, 0.8988], ["Cl", "2a", 0.0909, 0.495, 0.2335]], "relaxed_in": "r²SCAN+rVV10", "starting_structure": "a measured one from the Crystallography Open Database"}, "ground_state": {"method": "r²SCAN+rVV10", "program": "dft", "energy_above_hull_meV_per_atom": 318, "band_gap_eV": 2.11, "magnetic_order": "none"}, "notes_on_the_results": {"notes": ["The valence bands are as high at the zone-boundary point k = (0.5, 0, 0), to within 0.01 eV.", "Spin–orbit coupling doesn't change the gap in r²SCAN on this structure, and so is taken not to change HSE06's."]}, "run_times": {"this_property": ["HSE06 single point with band energies (70 atoms, 18 k-points, bands at 7 k-points): 79 s on 32 vCPUs (Intel Xeon).", "r²SCAN single point, 2 runs (70 atoms): 7 s (18 k-points) and 23 s (60 k-points) on 16 vCPUs (AMD EPYC).", "r²SCAN single point with band energies, 2 runs (70 atoms, 18 k-points): 18 s (bands at 22 k-points) and 28 s (bands at 57 k-points) on 16 vCPUs (AMD EPYC).", "r²SCAN+SOC single point with band energies (70 atoms, 18 k-points, with a search for the band edges over many further k-points): 3.1 min on 16 vCPUs (Intel Xeon).", "Together these used 1.9 vCPU-hours.", "Of these, the runs added for a study of the band edges with spin–orbit coupling (methods run: r²SCAN, r²SCAN+SOC) used 70 vCPU-minutes.", "A calculation may also rest on runs that weren't added for it."]}}